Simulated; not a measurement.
{"material": "amorphous SiO₂/largely crystalline HfO₂ with an oxide layer of Yb", "family": "dipole layers between amorphous silica and largely crystalline hafnia", "design": {"dopant": "Yb", "codopant": null, "share": 50}, "added_cations_1e14_per_cm2": {"Yb": 7.26}, "method": "Learned potentials made this structure. NEP89 quenched the two films, and PET-MAD relaxed them, and then, with every mass set to 25 u, melted the middle of the stack at 5000 K, held it at 3200 K for 4.5 ps, cooled it to 1400 K in 9 ps and then to 100 K, and relaxed it. r²SCAN in VASP at 420 eV (PAW, Γ point, dipole correction) then relaxed it for up to 12 steps, towards 0.12 eV/Å. Atoms tagged 0 stayed where the potentials put them, and those tagged 2 moved as one body. A threshold shift is the vacuum step of a blank, which is the same stack with a layer of HfO₂, less this stack's. The learned potential is poor for open 4f shells, so it melted Lu in place of Yb, and only the DFT relaxation tells the two apart. There Yb is trivalent, with its 4f electrons held in the core, so their levels are left out of the gap. Our DFT code has no PAW file of Eu, Gd or Yb with 4f in the core, so VASP calculated these cells. The undoped ones are our DFT code's.", "check_against_measurements": "This method missed its check: for six elements, differences between mean shifts were 0.32 V off, where 0.25 was allowed and predicting no change gives 0.44. That supports a large change's direction, and not its size. The other quantities are unchecked. No measured shift was compared for Yb.", "limits": "There is no silicon channel, gate metal or fixed charge, and the layer was put at the interface by hand. The potentials have no explicit long-range electrostatics. PET-MAD's energies favour large dipoles more than r²SCAN's do, so it probably exaggerates differences between layers. The slab's free faces can set its gap. The melt's height is fixed by an assumed volume for each oxide, which the added thickness mostly repeats.", "note": "This is one small glass. Its step scatters from glass to glass by 0.6 to 1.2 V, depending on the layer, so only the mean of many is a prediction. A state's shares are of its weight inside VASP's PAW spheres, and another division would give other shares.", "zero_of_the_shifts": "The blank only adds HfO₂ to HfO₂, which should shift nothing, yet its vacuum step lies 0.26 ± 0.05 V from that of the stack with no layer, for an unknown cause. So the zero of these shifts is unsure by about that much, and those from the blank were mostly more negative than the measured ones.", "threshold_shift_of_all_cells_V": {"mean": -0.272, "standard_error": 0.088, "cells": 127, "mean_from_the_stack_with_no_layer": -0.004}, "r2SCAN": {"vacuum_step_hafnia_less_silica_eV": -1.83, "slab_gap_eV": 4.279, "highest_filled_state_shares": {"O": 0.91, "Si": 0.0, "Hf": 0.07, "Yb": 0.02}, "lowest_empty_state_shares": {"O": 0.14, "Si": 0.0, "Hf": 0.85, "Yb": 0.0}, "threshold_shift_V": 0.492, "largest_force_left_eV_per_angstrom": 0.265, "dopants": {"Yb": {"effective_coordination_number": 5.36, "oxygen_bond_angstrom": 2.222, "share_of_its_oxygens_on_Si": 0.6, "share_of_its_oxygens_on_Hf": 0.6}}, "Si_O_Si_bridges": 39, "oxygens_on_one_Si": 19, "O_O_bonds": 0}, "structure_from_the_learned_potentials": {"cell_angstrom": [10.5, 10.5, 29.0], "elements": "O Si O O O O Si O O O Si O O O Si O O Si O Si O Si O O O Si O Si Si O Si Si O O O O Si O O O O O Si O O O O O Si Si Si Si O O O O O O O O Si O O Si Si Si O O Si O Si O Hf O O O Hf Hf Hf O O O Hf Hf O O O Hf Hf O O Hf O O O O Hf O O Hf Hf Hf O O O O O O Hf O Hf O O O O O Hf O Hf Hf O Hf O Hf O O O O O O Hf O Hf O O O O O Hf Hf O O O O Yb Yb O O O Yb O O O O O Yb Yb Yb O Yb O Yb O O", "tags": "10101111011001011011101010001011110111000010000100101010010000010110110022222221112212211212111112211222112221112121212121212121221122121211121111111111111111111111", "positions_angstrom": [[6.17, 2.321, 16.554], [9.276, 6.598, 8.754], [0.301, 9.508, 11.219], [2.996, 5.014, 5.037], [7.094, 8.924, 13.179], [10.172, 7.021, 15.905], [8.898, 7.964, 16.213], [4.804, 9.855, 12.426], [1.563, 6.036, 6.768], [8.709, 6.334, 10.211], [1.04, 0.439, 11.54], [9.256, 2.443, 7.322], [2.486, 1.594, 8.762], [6.736, 4.682, 15.496], [8.118, 1.306, 7.211], [4.911, 1.244, 10.001], [2.288, 5.363, 13.305], [5.619, 5.34, 8.308], [1.371, 0.355, 13.146], [3.459, 0.649, 9.696], [7.475, 5.446, 11.961], [3.418, 9.474, 7.291], [3.742, 3.034, 12.576], [8.483, 7.932, 8.236], [2.647, 0.505, 11.096], [4.455, 5.193, 5.74], [5.246, 6.572, 5.378], [1.819, 4.564, 6.105], [6.797, 3.106, 15.261], [4.248, 5.209, 7.398], [0.721, 8.136, 12.047], [0.54, 3.312, 10.266], [1.274, 2.967, 13.345], [9.776, 4.125, 10.883], [0.328, 7.123, 8.701], [6.132, 7.864, 11.055], [6.22, 9.313, 11.855], [1.887, 3.928, 10.96], [0.644, 3.569, 8.609], [4.739, 2.2, 7.454], [10.146, 8.079, 6.326], [4.772, 8.794, 6.715], [6.528, 8.68, 14.69], [6.522, 4.073, 7.789], [7.016, 1.912, 6.177], [3.622, 9.763, 8.894], [6.17, 6.789, 7.836], [6.878, 2.541, 10.951], [5.922, 2.996, 6.698], [5.887, 7.631, 6.463], [6.571, 1.254, 10.079], [8.675, 8.676, 6.81], [6.942, 10.352, 10.851], [8.685, 10.321, 6.859], [0.364, 1.717, 10.778], [0.257, 4.085, 6.001], [2.465, 3.141, 6.626], [10.499, 6.668, 11.815], [2.119, 8.528, 7.144], [7.323, 1.287, 8.625], [10.026, 3.853, 7.455], [3.101, 0.407, 6.558], [5.366, 3.873, 5.438], [6.198, 6.274, 11.254], [0.922, 7.451, 7.207], [9.21, 5.5, 11.612], [5.061, 5.822, 12.342], [9.201, 5.213, 7.855], [2.316, 3.858, 12.545], [5.673, 5.411, 9.929], [3.167, 1.871, 7.306], [7.318, 8.254, 5.972], [9.63, 2.376, 22.433], [8.275, 9.38, 23.894], [3.024, 5.876, 23.904], [8.274, 5.876, 23.895], [9.642, 5.875, 22.427], [6.973, 4.124, 23.533], [9.642, 9.378, 22.425], [0.306, 7.646, 18.824], [0.727, 1.429, 15.83], [4.351, 9.37, 20.361], [1.728, 7.626, 23.534], [6.979, 7.627, 23.525], [4.067, 6.143, 20.236], [8.216, 0.64, 21.943], [5.825, 2.378, 23.962], [0.482, 6.122, 14.195], [8.521, 7.576, 19.782], [2.966, 4.119, 21.952], [9.399, 9.496, 16.087], [1.72, 0.628, 23.541], [6.84, 6.375, 19.545], [1.701, 9.638, 17.084], [3.166, 2.996, 17.723], [9.223, 0.485, 18.279], [5.367, 2.132, 18.344], [0.572, 2.376, 23.963], [5.495, 4.124, 22.149], [2.364, 1.306, 16.973], [3.474, 4.259, 19.39], [4.39, 5.877, 22.431], [0.246, 4.124, 22.15], [5.834, 5.882, 23.953], [9.369, 2.386, 20.305], [8.639, 4.584, 17.985], [2.979, 7.629, 21.949], [5.494, 0.63, 22.149], [4.378, 2.378, 22.44], [1.684, 9.372, 20.132], [3.059, 0.375, 19.899], [6.848, 2.497, 19.765], [5.836, 9.375, 23.955], [6.627, 0.531, 18.305], [5.505, 7.628, 22.137], [1.462, 1.053, 18.809], [6.973, 0.629, 23.532], [9.403, 5.774, 20.315], [4.39, 9.378, 22.433], [2.162, 7.339, 19.845], [3.016, 2.379, 23.922], [5.356, 7.798, 19.391], [8.217, 4.118, 21.945], [8.275, 3.944, 19.859], [0.583, 5.88, 23.958], [5.461, 7.616, 17.405], [3.024, 9.38, 23.905], [4.016, 2.33, 20.175], [0.246, 0.631, 22.15], [2.965, 0.64, 21.954], [3.736, 8.693, 16.445], [6.996, 8.99, 19.809], [1.721, 4.124, 23.54], [8.266, 2.378, 23.912], [6.489, 10.0, 15.567], [0.257, 7.627, 22.14], [8.462, 7.409, 17.694], [8.23, 7.629, 21.94], [7.939, 0.536, 19.807], [0.337, 9.79, 18.642], [6.009, 2.558, 13.972], [0.582, 9.374, 23.956], [2.512, 7.747, 15.228], [9.443, 9.44, 20.289], [3.591, 0.863, 13.256], [7.864, 0.674, 16.549], [3.241, 0.123, 15.329], [4.004, 0.469, 18.062], [0.267, 8.213, 13.646], [10.312, 3.053, 14.784], [8.316, 2.426, 15.262], [9.596, 5.031, 13.314], [5.247, 4.324, 18.449], [5.015, 8.066, 14.764], [3.278, 7.927, 18.38], [0.957, 9.746, 15.028], [5.818, 3.674, 12.283], [0.003, 5.686, 17.685], [7.603, 7.589, 15.315], [3.65, 7.132, 13.316], [2.313, 8.0, 12.02], [6.714, 5.743, 17.31], [0.578, 4.75, 15.744], [1.796, 5.394, 19.031]]}, "structure_after_r2SCAN": {"cell_angstrom": [10.5, 10.5, 29.0], "elements": "O Si O O O O Si O O O Si O O O Si O O Si O Si O Si O O O Si O Si Si O Si Si O O O O Si O O O O O Si O O O O O Si Si Si Si O O O O O O O O Si O O Si Si Si O O Si O Si O Hf O O O Hf Hf Hf O O O Hf Hf O O O Hf Hf O O Hf O O O O Hf O O Hf Hf Hf O O O O O O Hf O Hf O O O O O Hf O Hf Hf O Hf O Hf O O O O O O Hf O Hf O O O O O Hf Hf O O O O Yb Yb O O O Yb O O O O O Yb Yb Yb O Yb O Yb O O", "tags": "10101111011001011011101010001011110111000010000100101010010000010110110022222221112212211212111112211222112221112121212121212121221122121211121111111111111111111111", "positions_angstrom": [[6.202, 2.16, 16.369], [9.276, 6.598, 8.754], [0.254, 9.494, 11.082], [2.996, 5.014, 5.037], [7.117, 8.918, 13.085], [10.199, 6.934, 15.709], [8.887, 7.822, 15.995], [4.776, 9.769, 12.348], [1.563, 6.036, 6.768], [8.652, 6.32, 10.18], [1.025, 0.403, 11.472], [9.256, 2.443, 7.322], [2.486, 1.594, 8.762], [6.552, 4.411, 15.037], [8.118, 1.306, 7.211], [4.913, 1.248, 10.013], [2.299, 5.412, 13.19], [5.619, 5.34, 8.308], [1.292, 0.335, 13.066], [3.465, 0.652, 9.689], [7.463, 5.455, 11.944], [3.418, 9.474, 7.291], [3.801, 3.173, 12.382], [8.483, 7.932, 8.236], [2.65, 0.506, 11.082], [4.455, 5.193, 5.74], [5.246, 6.572, 5.378], [1.819, 4.564, 6.105], [6.667, 2.808, 14.968], [4.248, 5.209, 7.398], [0.66, 8.085, 11.862], [0.496, 3.291, 10.234], [1.427, 2.953, 13.327], [9.677, 4.053, 10.792], [0.328, 7.123, 8.701], [6.158, 7.879, 10.947], [6.225, 9.308, 11.774], [1.8, 3.983, 10.915], [0.644, 3.569, 8.609], [4.739, 2.2, 7.454], [10.146, 8.079, 6.326], [4.772, 8.794, 6.715], [6.525, 8.551, 14.555], [6.522, 4.073, 7.789], [7.016, 1.912, 6.177], [3.622, 9.763, 8.894], [6.17, 6.789, 7.836], [6.845, 2.598, 10.959], [5.922, 2.996, 6.698], [5.887, 7.631, 6.463], [6.571, 1.302, 10.079], [8.675, 8.676, 6.81], [6.955, 10.402, 10.847], [8.685, 10.321, 6.859], [0.361, 1.703, 10.732], [0.257, 4.085, 6.001], [2.465, 3.141, 6.626], [10.47, 6.576, 11.72], [2.119, 8.528, 7.144], [7.323, 1.287, 8.625], [10.026, 3.853, 7.455], [3.101, 0.407, 6.558], [5.366, 3.873, 5.438], [6.207, 6.293, 11.201], [0.922, 7.451, 7.207], [9.166, 5.43, 11.545], [5.066, 5.886, 12.297], [9.201, 5.213, 7.855], [2.353, 3.907, 12.447], [5.667, 5.399, 9.92], [3.167, 1.871, 7.306], [7.318, 8.254, 5.972], [9.581, 2.245, 22.114], [8.226, 9.249, 23.575], [2.976, 5.745, 23.585], [8.226, 5.744, 23.576], [9.594, 5.744, 22.108], [6.925, 3.992, 23.214], [9.594, 9.246, 22.106], [0.308, 7.541, 18.532], [0.612, 1.343, 15.668], [4.304, 9.217, 20.061], [1.679, 7.495, 23.215], [6.931, 7.496, 23.206], [4.041, 6.015, 19.93], [8.168, 0.509, 21.624], [5.776, 2.247, 23.643], [0.476, 6.05, 14.02], [8.472, 7.442, 19.494], [2.918, 3.987, 21.634], [9.368, 9.362, 15.898], [1.672, 0.497, 23.222], [6.811, 6.213, 19.241], [1.695, 9.592, 16.858], [3.148, 2.891, 17.466], [9.209, 0.39, 18.039], [5.337, 1.985, 18.118], [0.524, 2.245, 23.644], [5.447, 3.993, 21.83], [2.295, 1.232, 16.723], [3.451, 4.144, 19.089], [4.342, 5.745, 22.112], [0.198, 3.993, 21.832], [5.786, 5.75, 23.634], [9.309, 2.295, 20.002], [8.518, 4.43, 17.662], [2.93, 7.497, 21.63], [5.446, 0.499, 21.83], [4.33, 2.246, 22.121], [1.656, 9.244, 19.846], [3.023, 0.236, 19.604], [6.8, 2.362, 19.52], [5.787, 9.244, 23.636], [6.599, 0.399, 18.076], [5.457, 7.497, 21.818], [1.43, 0.948, 18.575], [6.925, 0.498, 23.213], [9.367, 5.63, 19.983], [4.341, 9.247, 22.114], [2.154, 7.244, 19.522], [2.968, 2.248, 23.603], [5.349, 7.643, 19.107], [8.169, 3.986, 21.626], [8.179, 3.831, 19.554], [0.535, 5.749, 23.639], [5.464, 7.436, 17.144], [2.975, 9.248, 23.586], [3.99, 2.201, 19.888], [0.198, 0.5, 21.831], [2.917, 0.509, 21.635], [3.764, 8.709, 16.217], [6.966, 8.836, 19.516], [1.673, 3.992, 23.221], [8.218, 2.247, 23.594], [6.464, 9.806, 15.525], [0.208, 7.496, 21.821], [8.441, 7.218, 17.446], [8.181, 7.497, 21.621], [7.915, 0.42, 19.535], [0.316, 9.687, 18.376], [5.719, 2.155, 13.801], [0.534, 9.242, 23.637], [2.497, 7.859, 14.969], [9.402, 9.301, 19.994], [3.744, 0.966, 13.156], [7.896, 0.547, 16.33], [3.259, 0.141, 15.141], [3.965, 0.348, 17.784], [0.224, 8.142, 13.467], [10.274, 2.966, 14.555], [8.211, 2.214, 14.863], [9.59, 4.909, 13.203], [5.243, 4.181, 18.157], [5.006, 7.978, 14.586], [3.272, 7.85, 18.074], [0.939, 9.649, 14.82], [5.873, 3.75, 12.354], [-0.071, 5.562, 17.473], [7.598, 7.406, 15.092], [3.612, 7.237, 13.093], [2.243, 7.963, 11.761], [6.648, 5.55, 16.96], [0.511, 4.644, 15.552], [1.789, 5.292, 18.732]]}, "run_times": ["melt and quench of 2 cells with the learned potential PET-MAD, 64 runs (164 atoms): 2,050 to 5,884 s each on 4 vCPUs (AMD EPYC, Intel Xeon).", "r²SCAN relaxation in VASP, 128 runs (164 atoms): 921 to 14,231 s each on 16 vCPUs (AMD EPYC, Intel Xeon).", "HSE06 single point in VASP, 4 runs (164 atoms): 1,206 to 1,840 s each on 16 vCPUs (AMD EPYC)."]}